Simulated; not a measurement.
{"formula": "Pd5CuIn2", "space_group": "Pbam", "property": "orbital make-up of the electronic states", "method": {"name": "r²SCAN, with Löwdin's projections of the states", "program": "our DFT code", "known_error": "In our tests on 61 crystals, our DFT code and VASP agreed within 0.05 eV on a centre and 1 point on a share nine times in ten, but another choice of orbitals often changes a share by 10 to 60% of itself, and typically moves a centre by 0.1 eV, or by 0.3 for an early metal's d and 0.7 for a metal's p."}, "notes": ["Our DFT code projects the states on free atoms' orbitals, made orthogonal by Löwdin's method, and our own script averages over energy, so counts and shares are approximate.", "A shell's centre is the mean energy of the middle 80% of its filled states, over all its element's atoms, and its marks are the means around their 10% and 90% points. Its count includes its share of the bonds, so a formally empty shell has one too.", "Energies are from the Fermi level, and states are counted down to −12 eV, or −17 for In 5s and In 5p. A shell may have gaps between its marks, so its centre is a mean and needn't be a level. Weight in a distant band can pull a mark far out, and the centre too.", "Densities of states are of both spins, and are converged to about 5%, except beside narrow peaks and in dips. Those at the Fermi level are averaged over about 0.1 eV, so beside a steep edge they take in its tail.", "The rest of the states lies in shells that aren't named, such as most elements' outer s, or in no orbital, as between the atoms. Most metals' empty p shells aren't projected on, so their neighbours' counts and shares take in part of that weight.", "These states are calculated without spin–orbit coupling, which would split In 5p."], "structure": {"cell": {"a": 5.549, "b": 10.994, "c": 4.1}, "sites": [["Pd", "2a", 0, 0, 0], ["Pd", "4g", 0.0507, 0.2574, 0], ["Pd", "4h", 0.2041, 0.6113, 0.5], ["Cu", "2c", 0, 0.5, 0], ["In", "4h", 0.204, 0.866, 0.5]], "relaxed_in": "r²SCAN", "starting_structure": "a calculated one from the Alexandria database"}, "values": {"filled_shells": {"Pd 4d": {"electrons_per_atom": 9.4, "centre_eV": -2.64, "lower_mark_eV": -4.3, "upper_mark_eV": -1.0}, "Cu 3d": {"electrons_per_atom": 9.8, "centre_eV": -2.12, "lower_mark_eV": -3.6, "upper_mark_eV": -1.0}, "In 5s": {"electrons_per_atom": 1.1, "centre_eV": -6.06, "lower_mark_eV": -8.0, "upper_mark_eV": -0.8}, "In 5p": {"electrons_per_atom": 1.9, "centre_eV": -3.73, "lower_mark_eV": -6.0, "upper_mark_eV": -1.1}}, "states_at_the_fermi_level_per_eV_per_atom": 0.29, "mean_states_per_eV_per_atom_in_ranges_from_the_fermi_level": {"−1.5 to 0 eV": 1.16, "−0.3 to 0 eV": 0.38, "0 to 0.3 eV": 0.23, "0 to 1.5 eV": 0.27}, "shares_at_the_fermi_level_percent": {"Pd 4d": 45, "In 5p": 18, "In 5s": 12, "Cu 3d": 4, "the rest": 22}, "states_at_the_fermi_level_per_eV_per_atom_of_its_element": {"Pd 4d": 0.21, "Cu 3d": 0.091, "In 5s": 0.14, "In 5p": 0.21}}, "ground_state": {"method": "r²SCAN", "program": "our DFT code", "energy_above_hull_meV_per_atom": 4, "magnetic_order": "none"}, "notes_on_the_results": {"notes": ["Within 1.5 eV of the Fermi level the density of states, per eV and atom and averaged over about 0.1 eV, is highest (2.18) at the lower end of that range. Within 1.5 eV of the Fermi level it is lowest (0.18) at +0.55 eV."]}, "run_times": {"this_property": ["Our DFT code, r²SCAN single point with density of states (16 atoms, 252 k-points, 1,152-point k-mesh for the density of states): 63 s on 16 vCPUs (AMD EPYC)."]}}